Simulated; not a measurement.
{"formula": "DyNi4P2", "space_group": "P4_2/mnm", "property": "relaxed structure and formation energy", "method": {"name": "r²SCAN", "program": "our DFT code", "known_error": "On compounds of trivalent lanthanides with 4f in the core in our tests, it missed measured volumes by 1.5% and five formation enthalpies by 0.1 eV per atom on average. Its competing phases and elements may have used any of our builds. Put on one zero, their energies agreed within 0.13 meV per atom in nine of ten, but about one magnetic run in fifty ended in another state."}, "notes": ["A learned potential took the relaxation's first steps, and DFT finished it. No distortion of lower symmetry was looked for, except any that an order of spins or orbitals brings, so the crystal may be unstable against one.", "The hull is built from a list of measured and predicted phases of these elements, in the same method. Most of those were relaxed by a learned potential and then loosely by DFT, which in a few left the potential's cell as it was.", "The states at the Fermi level are averaged over about 0.1 eV.", "Our list of phases has no other structure of this formula, so none was compared.", "Dy is calculated as trivalent, with its 4f electrons held in the core, so their moment and levels are left out. Its PAW file is pslibrary's, regenerated with an added f projector that was set by agreement with VASP.", "Holding 4f in the core leaves false steps in formation energy from one lanthanide to the next. The energy above the hull mostly cancels these steps. A frozen 4f shell overstates the lanthanides' contraction."], "structure": {"cell": {"a": 7.055, "c": 3.567}, "sites": [["Dy", "2a", 0, 0, 0], ["Ni", "8i", 0.1634, 0.5842, 0], ["P", "4f", 0.2793, 0.2793, 0]], "relaxed_in": "r²SCAN", "before_relaxation": {"source": "a calculated one from the Materials Project", "space_group": "P4_2/mnm", "cell": {"a": 7.057, "c": 3.557}, "sites": [["Dy", "2a", 0, 0, 0], ["Ni", "8i", 0.1637, 0.584, 0], ["P", "4f", 0.2795, 0.2795, 0]]}}, "values": {"formation_energy_eV_per_atom": -0.874, "energy_above_hull_meV_per_atom": 7, "band_gap_eV": 0.0, "states_at_fermi_level_per_eV_per_atom": 0.71, "unenhanced_sommerfeld_coefficient_mJ_per_K2_per_mol_of_atoms": 1.68, "density_g_per_cm3": 8.59, "volume_Å3_per_atom": 12.68, "magnetic_order_without_4f_moments": "none", "dimensions_of_bonding": 3, "is_polar": false, "nearest_neighbours_Å": {"Ni–P": 2.29, "Dy–P": 2.79}, "neighbours": {"Dy": "6 P (2 at 2.79 and 4 at 2.83 Å), 12 Ni (8 at 3.03 and 4 at 3.15 Å) and 2 Dy at 3.57 Å [DyP₆ octahedron, angles 78 to 102°]", "Ni": "3 P (2 at 2.29 and 1 at 2.30 Å), 6 Ni (1 at 2.52, 4 at 2.56 and 1 at 2.59 Å) and 3 Dy (2 at 3.03 and 1 at 3.15 Å)", "P": "6 Ni (4 at 2.29 and 2 at 2.30 Å) and 3 Dy (1 at 2.79 and 2 at 2.83 Å)"}, "lowest_mixture_of_other_formulas": [{"formula": "Dy2Ni7P4", "space_group": "Pmn2_1", "share_of_atoms": 0.929, "formation_energy_eV_per_atom": -0.949, "structure_is_by_analogy": true}, {"formula": "Ni", "share_of_atoms": 0.071}], "energy_above_that_mixture_meV_per_atom": 7}, "notes_on_the_results": {"notes": ["Through its 6 P, Dy shares edges with 2 Dy and 12 Ni, and corners with 8 Dy (Dy–P–Dy 141°) and 12 Ni. Through its 3 P, Ni shares edges with 3 Dy and 1 Ni, and corners with 3 Dy and 13 Ni (Ni–P–Ni 68 to 145°).", "The formation energy is relative to hcp Dy (taken without spin, though weak 5d moments would lower that metal by about 20 meV per atom in r²SCAN with 4f frozen), ferromagnetic fcc Ni and black P (measured enthalpies usually start from red P or else from white P, which lies higher).", "The relaxed crystal is itself among the listed phases, one from the Materials Project, and the Materials Project or the COD lists a sample in its space group.", "No lower state came from starting with parallel or opposed spins."]}, "run_times": {"relaxation_and_ground_state": ["The learned potential PET-OMat, first guess at the structure, which DFT may not use (14 atoms): 8 s on 4 vCPUs (AMD EPYC).", "Our DFT code, r²SCAN single point, 12 runs (14 atoms): from 14 s (180 k-points, light settings) to 55 s (180 k-points, spin-polarised, light settings) on 4 vCPUs (AMD EPYC), summing to 5.7 min.", "Our DFT code, r²SCAN single point (28 atoms, 96 k-points, spin-polarised, light settings): 31 s on 16 vCPUs (AMD EPYC).", "Our DFT code, r²SCAN relaxation (14 atoms, 216 k-points, 4 steps): 13 s on 16 vCPUs (AMD EPYC).", "Our DFT code, r²SCAN single point with band energies (14 atoms, 252 k-points, bands at 138 k-points): 14 s on 16 vCPUs (AMD EPYC).", "Together these used 39 vCPU-minutes."]}}